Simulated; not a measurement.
{"molecule": "tBuI", "what": "The cross section and rate for the ionisation of tert-butyl iodide by electrons, with its polarisability, in the gas", "formula": "C4H9I", "smiles": "CC(C)(C)I", "about": "Each species is calculated as one molecule in vacuum, in its lowest form found. Molecules are chosen to fill series, and some have never been made.", "series": ["The ions of tert-butyl halides, in the gas"], "method": {"structure": "The lowest form found of the neutral, a singlet, from starts that the learned potential OrbMol-v2 proposed. It was relaxed in ωB97X-D3(BJ), in PySCF.", "cross_section": "The binary-encounter-Bethe (BEB) model of Kim and Rudd (Phys. Rev. A 50, 3954), a formula with no fitted constant, on the binding and kinetic energies of Hartree–Fock orbitals from PySCF 2.15.1. Those are in def2-TZVP. The level with the largest share (93%) of the orbital that ωB97X-D3(BJ)'s ion lacks is moved to ωB97M-V's vertical ionisation energy, as is any that lies above that, and the others keep Hartree–Fock's energies, which are often too deep. The rates depend strongly on those levels, so they're rougher than the peak. It's the total over all the ions that a collision gives, but leaves out excitation followed by autoionisation. Orbitals of like energies are listed together. Atoms beyond Ne have that basis uncontracted, and SBKJC core potentials, after Huo and Kim (Chem. Phys. Lett. 319, 576). Ionisation from those cores is left out.", "on_G₀W₀'s_levels": "The same sum, on ωB97X-D3(BJ)'s orbitals in that basis, with their binding energies from PySCF's G₀W₀ (density-fitted, by analytic continuation), and with no level moved. Each estimates a band of the photoelectron spectrum, without spin–orbit coupling, though beyond about 20 eV a real band often breaks up into satellites. Levels that DFT puts deeper than 40 eV only keep DFT's energies, and are marked so. A level's make-up is Löwdin's, in the free atoms' orbitals.", "dipole_and_polarisability": "ωB97M-V without its VV10 term, in PySCF, with all electrons in x2c-TZVPPall and diffuse functions. The polarisability is the electronic part alone, from the dipole in small static fields."}, "checks_against_measurements": ["On 13 measured peak cross sections of main-group molecules (etchants, CO2 and halides of Si, Ga, Ge and Sn), BEB on Hartree–Fock's levels is off by a mean of 1.54 Å² (20.6%), and it misses the limits that were set beforehand (20% in values, 50% in their differences, and 85% of those with the right sign). Its mean signed error is -9.8%, and its largest is 3.71 Å². Its differences between related molecules are 38% off, and 10 of the 11 that are clearly not zero have the right sign. On those 13, BEB on G₀W₀'s levels is off by 22.7%, and misses the limits too. On 7 more (alcohols, oxides of nitrogen and C2H2), which are too few to judge, the two are off by 12.5% and 20.6%, or 16.1% and 19.5% with a rough value for SiMe4.", "The rates, and the cross sections away from the peak, aren't checked.", "On 240 measured photoelectron bands up to 20 eV, of 50 small closed-shell molecules with no metal (matched in order), G₀W₀ is off by a mean of 0.24 eV (1.6%) and at most 1.0 eV, which passes the limit of 3% that was set beforehand. On 58 measured first bands of closed shells, many with heavy atoms, G₀W₀ is off by a mean of 0.15 eV (1.3%) and at most 0.5 eV, which passes the limit of 3% that was set beforehand. Radicals' aren't checked.", "On 16 measured polarisabilities (of hydrides, halides, three metallocenes and OsO4), ωB97M-V is off by a mean of 0.31 Å³ (3.6%), which passes the limit of 6% that was set beforehand, as do its trends. It had no case like this one, so this counts as unchecked."], "vertical_ionisation_energy_eV": {"ωB97M-V": 8.94, "PBE0-D3(BJ)": 8.9, "r²SCAN-D4": 8.89, "B2GP-PLYP-D3(BJ)": 8.94, "CCSD(T)": 9.02}, "Hartree–Fock_orbitals_[binding_eV,kinetic_eV,electrons]": [[9.6, 14.6, 4, "moved to the ionisation energy"], [11.2, 23.6, 2], [13.5, 33.8, 4], [14.4, 28.6, 2], [15.1, 26.5, 4], [16.8, 26.4, 4], [16.9, 22.4, 2], [20.1, 33.0, 2], [24.0, 14.7, 2], [25.9, 35.0, 4], [30.3, 33.6, 2], [306.1, 436.0, 8]], "BEB_cross_section_Å²": {"10 eV": 0.56, "12 eV": 1.69, "15 eV": 3.53, "20 eV": 7.12, "30 eV": 12.0, "50 eV": 15.7, "70 eV": 16.1, "100 eV": 15.3, "200 eV": 11.7, "500 eV": 6.65, "1000 eV": 3.98}, "its_peak": {"eV": 66, "Å²": 16.1}, "BEB_rate_coefficient_for_Maxwellian_electrons_m³_per_s": {"kT = 2 eV": {"value": 7.9e-16, "with_the_methods'_highest_and_lowest_ionisation_energies": [7.5e-16, 8.2e-16]}, "kT = 3 eV": {"value": 5.2e-15, "with_the_methods'_highest_and_lowest_ionisation_energies": [5e-15, 5.3e-15]}, "kT = 5 eV": {"value": 2.8e-14, "with_the_methods'_highest_and_lowest_ionisation_energies": [2.7e-14, 2.8e-14]}, "kT = 10 eV": {"value": 1.3e-13, "with_the_methods'_highest_and_lowest_ionisation_energies": [1.3e-13, 1.3e-13]}}, "on_G₀W₀'s_levels": {"G₀W₀_levels_[binding_eV,kinetic_eV,electrons,make-up]": [[9.3, 15.2, 4, "96% I 5p"], [10.9, 24.7, 2, "45% I 5p, 36% C 2p"], [12.5, 34.3, 4, "73% C 2p, 25% H 1s"], [13.6, 29.3, 2, "57% C 2p, 41% H 1s"], [14.2, 26.9, 4, "60% C 2p, 36% H 1s"], [15.6, 26.9, 4, "68% C 2p, 26% H 1s"], [15.8, 22.8, 2, "56% C 2p, 24% H 1s"], [18.2, 34.5, 2, "34% C 2p, 27% C 2s"], [21.0, 14.9, 2, "71% I 5s"], [22.8, 35.8, 4, "48% C 2s, 32% H 1s"], [26.1, 33.6, 2, "64% C 2s"], [280.1, 435.5, 8, "99% C 1s", "DFT's"]], "BEB_cross_section_Å²": {"10 eV": 0.308, "12 eV": 1.37, "15 eV": 3.47, "20 eV": 7.51, "30 eV": 13.0, "50 eV": 16.8, "70 eV": 17.2, "100 eV": 16.3, "200 eV": 12.4, "500 eV": 7.07, "1000 eV": 4.23}, "its_peak": {"eV": 65, "Å²": 17.3}, "BEB_rate_coefficient_for_Maxwellian_electrons_m³_per_s": {"kT = 2 eV": 6.7e-16, "kT = 3 eV": 4.8e-15, "kT = 5 eV": 2.8e-14, "kT = 10 eV": 1.3e-13}, "agreement": "Its first level, at 9.33 eV, is 1% above ωB97M-V's vertical ionisation energy without its spin–orbit shift. Its peak is 7% above that on Hartree–Fock's levels, and its rate at kT = 3 eV is 7% below theirs."}, "in_ωB97M-V": {"dipole_moment_D": 2.22, "mean_polarisability_Å³": 13.0}, "atoms_in_ωB97X-D3(BJ)_Å": "C 0.000 0.000 0.000; C -0.872 -1.238 0.191; C -2.323 -0.960 -0.193; C -0.314 -2.435 -0.574; I -0.840 -1.737 2.297; H -0.384 0.854 0.578; H 0.002 0.278 -1.069; H 1.039 -0.190 0.309; H -2.369 -0.701 -1.265; H -2.959 -1.842 -0.024; H -2.736 -0.119 0.383; H -0.319 -2.206 -1.654; H 0.720 -2.656 -0.272; H -0.924 -3.335 -0.410", "run_times": ["ωB97X-D3(BJ) relaxations of a neutral species, with its vibrations, and its single points in four functionals and with spin–orbit coupling, and its ions at that structure, its Hartree–Fock orbitals and its dipole in small fields, in PySCF (14 atoms): 267 s on 8 vCPUs (AMD EPYC).", "ωB97X-D3(BJ) single points of a neutral and its cation, with the neutral's Hartree–Fock orbitals and G0W0 levels, in PySCF (14 atoms): 62 s on 4 vCPUs (AMD EPYC)."]}